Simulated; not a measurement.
{"formula": "La3Rh7Pt2", "space_group": "R-3m", "property": "relaxed structure and formation energy", "method": {"name": "r²SCAN", "program": "dft", "known_error": "On alloys and other crystals with few anions or none in our tests, it missed measured formation enthalpies by 0.05 eV per atom and volumes by 1.5% on average. Its competing phases and elements may have used any of our builds. Put on one zero, their energies agreed within 0.13 meV per atom in nine of ten, but about one magnetic run in fifty ended in another state."}, "notes": ["A learned potential took the relaxation's first steps, and DFT finished it. No distortion of lower symmetry was looked for, except any that an order of spins or orbitals brings, so the crystal may be unstable against one.", "The values with spin–orbit coupling rest on a further run, with no atom moved. All the others leave it out.", "The hull is built from a list of measured and predicted phases of these elements, in the same method. Most of those were relaxed by a learned potential and then loosely by DFT, which in a few left the potential's cell as it was.", "In our tests the cohesive energies of 22 transition metals missed by 0.4 eV per atom on average, and a compound carries its elements' errors in proportion.", "The states at the Fermi level are averaged over about 0.1 eV.", "A label such as La1 counts that element's sites, in the structure's order.", "The formation energy is relative to double hcp La, fcc Rh and fcc Pt.", "Our list of phases has no other structure of this formula, so none was compared."], "structure": {"cell": {"a": 5.353, "c": 26.6}, "sites": [["La", "3a", 0, 0, 0], ["La", "6c", 0, 0, 0.1385], ["Rh", "3b", 0, 0, 0.5], ["Rh", "18h", 0.1665, 0.8335, 0.2511], ["Pt", "6c", 0, 0, 0.3328]], "relaxed_in": "r²SCAN", "before_relaxation": {"source": "a calculated one from the Open Quantum Materials Database", "space_group": "R-3m", "cell": {"a": 5.373, "c": 26.687}, "sites": [["La", "3a", 0, 0, 0], ["La", "6c", 0, 0, 0.1386], ["Rh", "3b", 0, 0, 0.5], ["Rh", "18h", 0.1662, 0.8338, 0.2508], ["Pt", "6c", 0, 0, 0.333]]}}, "values": {"formation_energy_eV_per_atom": -0.667, "energy_above_hull_meV_per_atom": 23, "cohesive_energy_eV_per_atom": 5.77, "band_gap_eV": 0.0, "states_at_fermi_level_per_eV_per_atom": 0.7, "unenhanced_sommerfeld_coefficient_mJ_per_K2_per_mol_of_atoms": 1.65, "density_g_per_cm3": 11.52, "volume_Å3_per_atom": 18.34, "magnetic_order": "none", "formation_energy_with_spin_orbit_eV_per_atom": -0.66, "band_gap_with_spin_orbit_eV": 0.0, "states_at_fermi_level_with_spin_orbit_per_eV_per_atom": 0.74, "dimensions_of_bonding": 3, "is_polar": false, "nearest_neighbours_Å": {"Rh–Pt": 2.67, "Rh–Rh": 2.67, "La–Rh": 3.07, "La–Pt": 3.09}, "neighbours": {"La1": "6 Pt at 3.09 Å, 12 Rh at 3.46 Å and 2 La at 3.68 Å", "La2": "12 Rh (6 at 3.07, 3 at 3.18 and 3 at 3.37 Å) and 4 La (3 at 3.44 and 1 at 3.68 Å)", "Rh1": "6 Rh at 2.73 Å and 6 La at 3.18 Å [icosahedron]", "Rh2": "2 Pt at 2.67 and 2.69 Å, 5 Rh (2 at 2.67, 2 at 2.68 and 1 at 2.73 Å) and 5 La (2 at 3.07, 1 at 3.37 and 2 at 3.46 Å) [icosahedron]", "Pt": "6 Rh (3 at 2.67 and 3 at 2.69 Å), 3 La at 3.09 Å and 3 Pt at 3.09 Å"}, "lowest_mixture_of_other_formulas": [{"formula": "La3Rh8Pt", "space_group": "R-3m", "share_of_atoms": 0.5, "formation_energy_eV_per_atom": -0.628, "structure_is_from": "OQMD"}, {"formula": "LaRh2Pt", "space_group": "R-3m", "share_of_atoms": 0.5, "formation_energy_eV_per_atom": -0.751, "structure_is_from": "OQMD"}], "energy_above_that_mixture_meV_per_atom": 23}, "notes_on_the_results": {"notes": ["The relaxed crystal is itself among the listed phases, one from OQMD.", "No lower state came from starting with parallel or opposed spins."]}, "run_times": {"relaxation_and_ground_state": ["The learned potential PET-MAD, first guess at the structure, which DFT may not use (12 atoms): 10 s on 4 vCPUs (Intel Xeon).", "r²SCAN single point, 9 runs (12 atoms): from 15 s (196 k-points, light settings) to 47 s (196 k-points, spin-polarised, light settings) on 4 vCPUs (AMD EPYC), summing to 3.9 min.", "r²SCAN single point, 4 runs (spin-polarised, light settings): from 11 s (12 atoms, 196 k-points) to 32 s (24 atoms, 100 k-points) on 16 vCPUs (AMD EPYC), summing to 85 s.", "r²SCAN relaxation, 2 runs (12 atoms): 12 s (196 k-points, 5 steps) and 18 s (500 k-points, 4 steps) on 16 vCPUs (AMD EPYC).", "r²SCAN single point with band energies (12 atoms, 242 k-points, bands at 98 k-points): 10 s on 16 vCPUs (AMD EPYC).", "r²SCAN single point with density of states (12 atoms, 108 k-points, 864-point k-mesh for the density of states): 12 s on 16 vCPUs (AMD EPYC).", "r²SCAN+SOC single point with density of states (12 atoms, 108 k-points, 864-point k-mesh for the density of states): 31 s on 16 vCPUs (AMD EPYC).", "Together these used 61 vCPU-minutes."]}}